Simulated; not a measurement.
{"material": "TiPt₃ on SiGe(001)", "family": "metallic compounds on silicon and germanium", "design": {"semiconductor": "SiGe", "face": "(001)", "contact": "TiPt3"}, "name": "TiPt₃ on SiGe(001)", "semiconductor": "SiGe", "semiconductor_face": "(001)", "contact": "TiPt3", "contact_structure": "relaxed from COD 1539263", "contact_space_group": "Pm-3m", "spin": "none, so any magnetic order is left out", "terminating_element": null, "segregated_element": null, "method": "Periodic cells of alternating semiconductor and contact, each with two interfaces and its own orientation of the contact, which takes the strain. The learned potential PET-MAD chose each cell's endings and arrangement. Our DFT code then relaxed all but the semiconductor's middle in r²SCAN (PAW, 480 eV). A barrier joins r²SCAN's Fermi level to the bulk's HSE06 band edges through the electrostatic potential in that middle, with spin–orbit coupling in the valence edge. It and the interface energy are means of the cell's two interfaces. The interface energy is against the bulk semiconductor and the strained contact, whose strain energy is the learned potential's, at the chemical potentials given, which are in the middle of any range that is left free, and against the pure element for any added atoms. That with no reservoir has each cell at the potentials that favour it least, of those that the two crystals allow. A relaxation has settled once its forces are under 0.12 eV/Å and the next step promises under 0.03 eV, or once they are under 0.35 eV/Å and two steps have gained under 0.03 eV.", "check_against_measurements": {"summary": "This method failed its comparison with measurements on such contacts. Against published barriers of 12 compound contacts on Si and Ge, half of them sputtered nitrides and most with one reading, it was 0.30 eV off (root mean square). The difference between two contacts was 0.36 eV off, which is worse than the 0.26 eV of predicting none, and had the right sign in only 7 of 18 pairs that differ by 0.2 eV or more. Three of the nitrides, including the worst miss, had an amorphous layer at the interface, which the calculation lacks, but it fails without them too. SiGe and interface energies are unchecked. So these values are this method's, and aren't known to be a real contact's.", "properties": {}}, "notes": ["every interface is clean and at 0 K; the search lets the outer 3 to 4 Å of each crystal mix, which for a reactive metal can take up most or all of the contact, as that may be only 11 Å thick", "the search is short and can miss the lowest arrangement, and the barriers have no image lowering or band bending", "the k-mesh is shifted to leave out the zone's centre, so states at a band's very edge aren't sampled; a negative barrier means that the Fermi level lies in the band, and its size is rough", "VASP supplied the band edges' small steps from the k-mesh to the true extrema, and the spin–orbit shift", "SiGe is an ordered crystal, which stands for the alloy with equal parts"], "caution": "Some of these results are doubtful; see the notes after them.", "electron_barrier_eV": 0.64, "hole_barrier_eV": 0.4, "hse06_band_gap_eV": 1.03, "interface_energy_J_per_m2": -0.25, "interface_energy_with_no_reservoir_J_per_m2": 0.4, "values_are": "means over the cells", "cells_without_a_result": 0, "barrier_standard_error_eV": 0.14, "barrier_standard_error_is": "from the 0.14 eV by which such a contact's cells usually scatter", "chemical_potentials_against_the_elements_eV": {"Si": 0.01, "Ge": 0.01, "Ti": -1.86, "Pt": -0.61}, "cells": [{"contact_face": "(100)", "contact_strains_percent": [-0.0, -0.0], "area_angstrom2": 61.5, "formula": "Ge32Pt44Si36Ti12", "electron_barrier_eV": 0.64, "hole_barrier_eV": 0.4, "interface_energy_J_per_m2": -0.25, "k_mesh": [4, 4, 1], "largest_force_eV_per_angstrom": 0.034, "relaxation_settled": true, "thickest_mixed_layer_angstrom": 0.0, "contact_atoms": 56, "contact_atoms_over_3.6_angstrom_from_the_semiconductors": 32, "structure_from_the_learned_potential": {"lattice_angstrom": [[7.841, 0.0, 0.0], [0.0, 7.841, 0.0], [-3.928, -3.926, 37.111]], "species": ["Pt", "Pt", "Pt", "Pt", "Ti", "Ti", "Ti", "Ti", "Pt", "Pt", "Pt", "Pt", "Pt", "Pt", "Pt", "Pt", "Si", "Si", "Si", "Si", "Ge", "Ge", "Ge", "Ge", "Si", "Si", "Si", "Si", "Ge", "Ge", "Ge", "Ge", "Si", "Si", "Si", "Si", "Ge", "Ge", "Ge", "Ge", "Si", "Si", "Si", "Si", "Ge", "Ge", "Ge", "Ge", "Si", "Si", "Si", "Si", "Ge", "Ge", "Ge", "Ge", "Si", "Si", "Si", "Si", "Ge", "Ge", "Ge", "Ge", "Si", "Si", "Si", "Si", "Ge", "Ge", "Ge", "Ge", "Si", "Si", "Si", "Si", "Ge", "Ge", "Ge", "Ge", "Si", "Si", "Si", "Si", "Pt", "Pt", "Pt", "Pt", "Pt", "Pt", "Pt", "Pt", "Ti", "Ti", "Ti", "Ti", "Pt", "Pt", "Pt", "Pt", "Pt", "Pt", "Pt", "Pt", "Pt", "Pt", "Pt", "Pt", "Pt", "Pt", "Pt", "Pt", "Ti", "Ti", "Ti", "Ti", "Pt", "Pt", "Pt", "Pt", "Pt", "Pt", "Pt", "Pt"], "cartesian_positions_angstrom": [[3.924, 7.842, -15.366], [7.844, 3.923, -15.366], [7.844, 7.842, -15.366], [3.924, 3.923, -15.366], [5.884, 1.961, -15.28], [1.962, 1.962, -15.28], [1.963, 5.882, -15.279], [5.882, 5.883, -15.279], [3.922, 1.962, -13.4], [7.842, 1.962, -13.399], [7.842, 5.883, -13.398], [3.922, 5.883, -13.397], [1.961, 7.842, -13.29], [5.882, 3.921, -13.29], [5.882, 7.842, -13.29], [1.961, 3.921, -13.29], [7.843, 3.925, -11.868], [7.843, 7.846, -11.868], [3.922, 7.846, -11.868], [3.922, 3.924, -11.868], [0.001, 5.886, -10.408], [3.921, 5.886, -10.408], [7.842, 1.966, -10.408], [3.922, 1.966, -10.407], [5.882, 5.886, -9.038], [1.961, 5.886, -9.038], [1.961, 1.966, -9.037], [5.882, 1.965, -9.036], [1.962, 3.925, -7.639], [5.882, 7.844, -7.638], [5.882, 3.924, -7.638], [1.962, 7.845, -7.639], [3.921, 3.922, -6.244], [3.921, 0.002, -6.244], [0.001, 3.922, -6.244], [0.001, 0.001, -6.244], [3.921, 5.881, -4.852], [3.921, 1.96, -4.852], [0.0, 5.881, -4.852], [0.0, 1.96, -4.852], [5.881, 1.96, -3.465], [5.881, 5.881, -3.465], [1.96, 1.96, -3.465], [1.96, 5.881, -3.465], [5.881, 3.921, -2.079], [5.881, 0.0, -2.079], [1.96, 3.921, -2.079], [1.96, 0.0, -2.079], [0.0, 0.0, -0.693], [0.0, 3.921, -0.693], [3.921, 0.0, -0.693], [3.921, 3.921, -0.693], [0.0, 1.96, 0.693], [0.0, 5.881, 0.693], [3.921, 1.96, 0.693], [3.921, 5.881, 0.693], [1.96, 5.881, 2.079], [1.96, 1.96, 2.079], [5.881, 5.881, 2.079], [5.881, 1.96, 2.079], [1.96, 0.0, 3.465], [1.96, 3.921, 3.465], [5.881, 0.0, 3.465], [5.881, 3.921, 3.465], [3.921, 3.921, 4.852], [3.921, 0.0, 4.852], [7.841, 3.921, 4.852], [7.841, 0.0, 4.852], [3.922, 5.88, 6.245], [3.922, 1.959, 6.245], [7.842, 5.88, 6.246], [7.842, 1.959, 6.246], [5.88, 1.955, 7.642], [5.88, 5.876, 7.642], [1.961, 1.955, 7.643], [1.961, 5.875, 7.642], [5.88, 3.914, 9.011], [5.88, 7.834, 9.012], [1.959, 7.834, 9.012], [1.96, 3.914, 9.014], [7.836, 3.918, 10.476], [7.837, 7.838, 10.476], [3.918, 3.917, 10.476], [3.917, -0.003, 10.476], [7.836, 1.957, 11.899], [3.916, 5.877, 11.899], [7.836, 5.877, 11.899], [3.916, 1.957, 11.899], [1.956, 3.916, 12.004], [1.956, 7.837, 12.006], [5.877, 7.837, 12.008], [5.877, 3.916, 12.01], [1.956, 1.956, 13.887], [5.877, 5.877, 13.888], [1.958, 5.875, 13.888], [5.879, 1.954, 13.889], [-0.004, 3.918, 13.977], [3.915, -0.002, 13.977], [7.836, -0.002, 13.977], [3.914, 3.919, 13.977], [3.917, 5.879, 15.908], [3.917, 1.958, 15.908], [7.837, 5.879, 15.908], [7.837, 1.958, 15.908], [1.957, 7.838, 15.905], [1.957, 3.917, 15.906], [5.878, 7.838, 15.905], [5.878, 3.917, 15.904], [3.916, 7.837, 17.861], [3.916, 3.917, 17.861], [7.836, 7.838, 17.861], [7.836, 3.917, 17.861], [1.954, 5.877, 17.86], [1.955, 1.956, 17.86], [5.876, 5.876, 17.86], [5.875, 1.956, 17.86], [3.916, 5.879, 19.816], [3.916, 1.958, 19.816], [7.837, 5.879, 19.817], [7.837, 1.958, 19.816], [1.957, 7.838, 19.814], [1.957, 3.917, 19.814], [5.877, 7.838, 19.814], [5.877, 3.917, 19.814]]}, "structure_relaxed_in_r2scan": {"lattice_angstrom": [[7.841, 0.0, 0.0], [0.0, 7.841, 0.0], [-3.927, -3.925, 37.108]], "species": ["Pt", "Pt", "Pt", "Pt", "Ti", "Ti", "Ti", "Ti", "Pt", "Pt", "Pt", "Pt", "Pt", "Pt", "Pt", "Pt", "Si", "Si", "Si", "Si", "Ge", "Ge", "Ge", "Ge", "Si", "Si", "Si", "Si", "Ge", "Ge", "Ge", "Ge", "Si", "Si", "Si", "Si", "Ge", "Ge", "Ge", "Ge", "Si", "Si", "Si", "Si", "Ge", "Ge", "Ge", "Ge", "Si", "Si", "Si", "Si", "Ge", "Ge", "Ge", "Ge", "Si", "Si", "Si", "Si", "Ge", "Ge", "Ge", "Ge", "Si", "Si", "Si", "Si", "Ge", "Ge", "Ge", "Ge", "Si", "Si", "Si", "Si", "Ge", "Ge", "Ge", "Ge", "Si", "Si", "Si", "Si", "Pt", "Pt", "Pt", "Pt", "Pt", "Pt", "Pt", "Pt", "Ti", "Ti", "Ti", "Ti", "Pt", "Pt", "Pt", "Pt", "Pt", "Pt", "Pt", "Pt", "Pt", "Pt", "Pt", "Pt", "Pt", "Pt", "Pt", "Pt", "Ti", "Ti", "Ti", "Ti", "Pt", "Pt", "Pt", "Pt", "Pt", "Pt", "Pt", "Pt"], "cartesian_positions_angstrom": [[3.922, 7.841, -15.37], [7.843, 3.921, -15.37], [7.843, 7.841, -15.37], [3.922, 3.921, -15.37], [5.882, 1.96, -15.253], [1.962, 1.96, -15.253], [1.962, 5.881, -15.253], [5.882, 5.881, -15.253], [3.922, 1.961, -13.42], [7.843, 1.961, -13.42], [7.842, 5.881, -13.419], [3.922, 5.881, -13.419], [1.962, 7.842, -13.302], [5.883, 3.921, -13.302], [5.883, 7.842, -13.302], [1.962, 3.921, -13.302], [7.843, 3.92, -11.868], [7.843, 7.842, -11.868], [3.923, 7.842, -11.868], [3.923, 3.92, -11.868], [0.001, 5.881, -10.411], [3.922, 5.881, -10.411], [7.842, 1.961, -10.409], [3.922, 1.961, -10.409], [5.882, 5.882, -9.032], [1.962, 5.882, -9.032], [1.962, 1.961, -9.031], [5.882, 1.961, -9.031], [1.961, 3.922, -7.645], [5.882, 7.842, -7.644], [5.882, 3.921, -7.644], [1.961, 7.842, -7.645], [3.921, 3.921, -6.248], [3.921, 0.0, -6.248], [0.001, 3.921, -6.248], [0.001, 0.0, -6.248], [3.921, 5.881, -4.852], [3.921, 1.96, -4.852], [0.0, 5.881, -4.852], [0.0, 1.96, -4.852], [5.881, 1.96, -3.465], [5.881, 5.881, -3.465], [1.96, 1.96, -3.465], [1.96, 5.881, -3.465], [5.881, 3.921, -2.079], [5.881, 0.0, -2.079], [1.96, 3.921, -2.079], [1.96, 0.0, -2.079], [0.0, 0.0, -0.693], [0.0, 3.921, -0.693], [3.921, 0.0, -0.693], [3.921, 3.921, -0.693], [0.0, 1.96, 0.693], [0.0, 5.881, 0.693], [3.921, 1.96, 0.693], [3.921, 5.881, 0.693], [1.96, 5.881, 2.079], [1.96, 1.96, 2.079], [5.881, 5.881, 2.079], [5.881, 1.96, 2.079], [1.96, 0.0, 3.465], [1.96, 3.921, 3.465], [5.881, 0.0, 3.465], [5.881, 3.921, 3.465], [3.921, 3.921, 4.852], [3.921, 0.0, 4.852], [7.841, 3.921, 4.852], [7.841, 0.0, 4.852], [3.919, 5.88, 6.25], [3.919, 1.96, 6.25], [7.84, 5.88, 6.25], [7.84, 1.96, 6.25], [5.879, 1.957, 7.635], [5.879, 5.878, 7.635], [1.958, 1.957, 7.637], [1.959, 5.878, 7.637], [5.877, 3.917, 9.012], [5.877, 7.838, 9.012], [1.957, 7.838, 9.014], [1.957, 3.917, 9.015], [7.836, 3.917, 10.472], [7.836, 7.838, 10.472], [3.918, 3.917, 10.472], [3.918, -0.004, 10.472], [7.836, 1.956, 11.906], [3.916, 5.877, 11.906], [7.836, 5.877, 11.906], [3.916, 1.956, 11.906], [1.956, 3.917, 12.024], [1.956, 7.837, 12.024], [5.876, 7.837, 12.027], [5.876, 3.917, 12.026], [1.955, 1.956, 13.857], [5.876, 5.877, 13.858], [1.955, 5.877, 13.858], [5.876, 1.957, 13.858], [-0.004, 3.917, 13.975], [3.915, -0.004, 13.975], [7.837, -0.004, 13.975], [3.915, 3.917, 13.975], [3.915, 5.877, 15.903], [3.915, 1.956, 15.903], [7.836, 5.877, 15.903], [7.836, 1.956, 15.903], [1.955, 7.837, 15.903], [1.955, 3.917, 15.904], [5.875, 7.837, 15.903], [5.875, 3.917, 15.903], [3.915, 7.837, 17.856], [3.915, 3.917, 17.856], [7.836, 7.837, 17.856], [7.835, 3.917, 17.856], [1.955, 5.877, 17.856], [1.955, 1.956, 17.856], [5.875, 5.877, 17.856], [5.875, 1.956, 17.856], [3.915, 5.877, 19.81], [3.915, 1.956, 19.81], [7.836, 5.877, 19.81], [7.836, 1.956, 19.809], [1.955, 7.837, 19.81], [1.955, 3.917, 19.81], [5.875, 7.837, 19.81], [5.875, 3.917, 19.81]]}}], "notes_on_the_results": {"notes": ["a negative interface energy may mean that the two crystals gain by reacting, or may come from where a free chemical potential was put in its range. The barrier is that of the arrangements found, and another search could give a different one", "the search could add or remove atoms at the chemical potentials given, as if from a reservoir, and the interface energy includes what that gained; had the two crystals been their only source, with pure elements left over, the same cells would give 0.40 J/m², or less if those elements reacted in turn"]}, "run_times": ["structure search with the learned potential PET-MAD, 3 runs (124 to 149 atoms): 568 to 1,031 s each on 16 vCPUs (AMD EPYC, Intel Xeon).", "r²SCAN relaxation in our DFT code (124 atoms): 108 s on 16 vCPUs (AMD EPYC).", "r²SCAN single point in our DFT code (124 atoms): 639 s on 16 vCPUs (AMD EPYC)."]}